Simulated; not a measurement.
{"formula": "VO(OH)2", "space_group": "C2/c", "property": "electric field gradients and quadrupole couplings", "method": {"name": "r²SCAN+U+rVV10 (U = 1 eV on V)", "program": "dft", "known_error": "In our tests on 74 crystals, none a known magnet or with a U, 83 quadrupole couplings lay typically 10% from the measured ones, but small ones can be far off, and in four salts with nearly degenerate d orbitals Fe's Mössbauer splittings were mostly 1.6 to 3 times too large."}, "notes": ["The gradients are for atoms at rest. Vzz is the tensor's principal value of largest size. A coupling is the size of eQVzz/h, for the isotope's tabulated quadrupole moment Q (Stone, IAEA, INDC(NDS)-0833, 2021). A site's number counts its element's sites in the structure's order.", "The gradients are those of the magnetic state, whose order, uneven filling of the orbitals or slight distortion can give a site a gradient or an asymmetry that the structure's symmetry forbids. Where it makes a site's atoms differ, the largest is given. An NQR line leaves out the hyperfine field of that order, which would split it.", "Our tests had no ²H. Where water or a CH₃, NH₃ or NH₄ group turns, a measured coupling is an average, and can be far smaller.", "The remaining notes are on the crystal's structure and ground state.", "r²SCAN+U+rVV10 can choose the wrong magnetic order, or give one to a crystal that really has none.", "A U can give moments to a compound with one d electron that really has none, as it does the metal SrVO₃, and VO₂, whose ions really pair."], "caution": "The crystal's structure or ground state is in some doubt; see the notes after the results.", "structure": {"cell": {"a": 10.465, "b": 3.845, "c": 6.004, "beta": 124.03}, "sites": [["V", "4e", 0, 0.0841, 0.25], ["O", "4e", 0, 0.5071, 0.25], ["O", "8f", 0.1484, 0.002, 0.1455], ["H", "8f", 0.2251, 0.1898, 0.7387]], "relaxed_in": "r²SCAN+U+rVV10 (U = 1 eV on V)", "starting_structure": "a calculated one from the Materials Project"}, "values": {"sites": {"V": {"Vzz_1e21_V_per_m2": 5.02, "asymmetry": 0.46, "Vzz_axis": "along b (towards a neighbouring O)", "isotope": "51V", "quadrupole_coupling_size_MHz": 6.31, "highest_NQR_line_MHz": 1.32}, "O1": {"Vzz_1e21_V_per_m2": 1.02, "asymmetry": 0.37, "isotope": "17O", "quadrupole_coupling_size_MHz": 0.63, "highest_NQR_line_MHz": 0.184}, "O2": {"Vzz_1e21_V_per_m2": 7.41, "asymmetry": 0.52, "isotope": "17O", "quadrupole_coupling_size_MHz": 4.58, "highest_NQR_line_MHz": 1.31}, "H": {"Vzz_1e21_V_per_m2": 2.78, "asymmetry": 0.03, "isotope": "2H", "quadrupole_coupling_size_MHz": 0.192, "highest_NQR_line_MHz": 0.145}}}, "ground_state": {"method": "r²SCAN+U+rVV10", "program": "dft", "energy_above_hull_meV_per_atom": 0, "magnetic_order": "ferromagnetic", "kind_of_order_is_decided_in_this_method": false}, "notes_on_the_results": {"notes": ["By Löwdin's projections, V's d orbitals hold 3.20 electrons, and dxy + dx²−y² − (dxz + dyz)/2 − dz² is +0.39, with z along the axis of Vzz. These counts move charge from anions to cations, so they compare only between sites with like neighbours, and to about 0.03 electron. A positive imbalance makes Vzz more positive, but uneven p orbitals, which aren't counted, often outweigh it.", "The remaining notes are on the crystal's structure and ground state.", "The magnetic order is undecided, since the lowest states are too close to rank with confidence.", "The gap depends on the order: in r²SCAN+U+rVV10 and on the same k-points, another state, with opposed spins and no net moment, has a gap that is 0.28 eV wider.", "The electrons with a U may settle in several states, and this is the lowest that a search found in this cell."]}, "run_times": {"this_property": ["r²SCAN+U+rVV10 single point with electric field gradients (12 atoms, 480 k-points, spin-polarised): 17 s on 16 vCPUs (AMD EPYC).", "r²SCAN+U+rVV10 single point (12 atoms, 480 k-points, spin-polarised): 18 s on 16 vCPUs (AMD EPYC).", "Together these used 9.3 vCPU-minutes."]}}